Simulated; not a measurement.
{"what": "Decomposition of PtF4 in the gas", "formula": "PtF4", "about": "The first step by which one uncharged molecule falls into two, in the gas, which competes with atomic layer deposition. Routes of several steps, chains of radicals, reactions between molecules and those on surfaces weren't searched, and any of them can be far faster. The molecule is a precursor, a co-reactant or a possible by-product of a cycle that deposits a conductor, and may never have been made. Formulas show which atoms are joined, and no multiple bonds.", "method": {"program": "The DFT code, in Gaussian basis sets, with all electrons and scalar relativity (X2C), but for the values that are marked as in plane waves.", "search": "The learned potential OrbMol-v2 searched each species' shapes, conformers and spins. It also ranked the breaking of every bond outside a ring, and the usual eliminations, in which an atom or group moves through a ring of up to six to another that then leaves. It sought the saddles of up to six with low products. DFT followed the loss of each ligand from a metal, and what the potential found likeliest of the rest. Retro-ene steps, those that break two bonds of a ring, and most within one alkyl group weren't searched.", "structures": "The lowest few forms of each low spin, and the saddles, were relaxed in PBE0-D3(BJ), which also gave the harmonic vibrations. That used x2c-TZVPPall on C and H, and the energies' basis on other atoms.", "energies": "Single points on those structures, each with a search for lower electronic states, in x2c-TZVPPall (quadruple zeta from K on) with added diffuse functions, and with no counterpoise correction. Open shells are unrestricted, and so is a singlet where that lowers it. Each species has the spin that is lowest in ωB97M-V, which is the main method, and a saddle has the molecule's. ωB97M(2) is a double hybrid, which can fail badly for a partly filled d shell.", "CCSD(T)": "On restricted Hartree–Fock orbitals, in x2c-TZVPPall, plus MP2's change on going to x2c-QZVPPall with added diffuse functions. Hf to Hg instead have cc-pwCVTZ-PP and cc-pwCVQZ-PP, with core potentials. The valence is correlated, with any shells just under it. It isn't extrapolated to a complete basis.", "plane_waves": "Four functionals that are used on metals' surfaces are shown for comparison, and enter no rate. They are PAW single points on the same structures and spins, with 10 Å or more between periodic images, and cutoffs centred on 510 or 570 eV. RPBE has no dispersion, and optB88-vdW is close kin to rev-vdW-DF2, so their agreement shows little.", "thermal_terms": "An ideal gas of rigid rotors with unscaled harmonic vibrations, in one conformer. The entropy of modes under about 100 cm⁻¹ is damped by Grimme's formula. All the methods share these terms, and the spin–orbit shift.", "charges_and_bond_orders": "Intrinsic charges come from the DFT code's own form of intrinsic atomic orbitals, and bond orders are Wiberg–Mayer indices in similar orbitals.", "rates": "A channel with a saddle has transition-state theory's rate, with no tunnelling. One without is a rough ceiling, as no path was calculated: the equilibrium constant, times the rate at which its products would rejoin at every collision of hard spheres 5 Å across. That ceiling and kT/h cap every channel. A barrier to rejoining, a change of spin or the need to line up can make the real rate lower by powers of ten. Each is then slowed to 100 Pa of N2 by Lindemann and Hinshelwood's formula, with strong collisions and harmonic states. They're forward rates alone, and an error of 10 kJ/mol changes one 8-fold at 300 °C. The shared entropies' error can be tenfold too, and isn't in the spread."}, "check_against_measurements": "On 30 measured transition metals' bond enthalpies (nearly all to F, Cl or methyl, and none of them to Zr or Hf), ωB97M-V is off by a mean of 18 kJ/mol (4.8%), and passes the marks that were set beforehand. Those had too few cases like this molecule's fastest channel to check it. Against 5 measured rates of silanes' and aluminium alkyls' eliminations at high pressure, the rates were off by a mean factor of 18.1 in ωB97M-V, 19.8 in PBE0-D3(BJ) and 86.0 in r²SCAN-D4. As free-energy barriers, in ωB97M-V, 8 differences between them of over 0.2 eV (0.68 on average) were 29% off, and 100% had the right sign. So ωB97M-V missed our pass mark (tenfold, with differences under 50% off and 85% right in sign). No transition metal's rate was checked, nor the slowing at low pressure.", "searched": {"starts_of_the_molecule": 34, "channels_ranked_by_the_learned_potential": 2, "saddles_sought": 0, "saddles_that_it_found": 0}, "doubts": ["Some of these results are doubtful; see the notes after them."], "channels": [{"reaction": "PtF4 → PtF3 + F", "how": "a ligand leaves the metal", "products_less_the_molecule": {"enthalpy_at_298_K_kJ_per_mol": {"ωB97M-V": 269.2, "PBE0-D3(BJ)": 287.7, "r²SCAN-D4": 337.5, "ωB97M(2)": 277.5, "CCSD(T)": 269.8}, "agreement": "They agree on its sign, and span 68 kJ/mol, or 25% of ωB97M-V's.", "the_same_in_plane_waves": {"rev-vdW-DF2": 358.7, "r²SCAN+rVV10": 340.9, "optB88-vdW": 349.9, "RPBE": 316.6}, "spin–orbit_shift_within_those_kJ_per_mol (self-consistent two-component PBE0's)": -4.1, "PBE0-D3(BJ)_entropy_at_298_K_and_1_bar_J_per_mol_K": 151}, "ceiling_on_the_forward_rate_at_300_°C": {"log10_per_s_in_100_Pa_of_N2": {"ωB97M-V": -9.5, "PBE0-D3(BJ)": -11.0, "r²SCAN-D4": -15.0, "ωB97M(2)": -10.1, "CCSD(T)": -9.5}, "in_ωB97M-V": {"at_high_pressure": {"log10_per_s": -6.7, "Arrhenius_energy_kJ_per_mol": 266, "log10_of_the_prefactor_per_s": 17.5}, "log10_of_the_share_of_10_Pa_of_this_reactant_that_this_step_alone_would_split_at_equilibrium": -6.3}}}], "these_channels_together": {"conditions": "10 Pa of the vapour in 100 Pa of N2. In ωB97M-V at 300 °C the fastest is PtF4 → PtF3 + F, which has only a ceiling. It's for single molecules, with no oligomer counted.", "fastest_of_them_at_300_°C": "the same in every method", "log10_of_the_ceiling_on_the_forward_rate_per_s": {"100 °C": {"ωB97M-V": -21.7, "PBE0-D3(BJ)": -24.1, "r²SCAN-D4": -30.5, "ωB97M(2)": -22.7, "CCSD(T)": -21.8}, "200 °C": {"ωB97M-V": -14.2, "PBE0-D3(BJ)": -16.1, "r²SCAN-D4": -21.0, "ωB97M(2)": -15.0, "CCSD(T)": -14.3}, "300 °C": {"ωB97M-V": -9.5, "PBE0-D3(BJ)": -11.0, "r²SCAN-D4": -15.0, "ωB97M(2)": -10.1, "CCSD(T)": -9.5}, "400 °C": {"ωB97M-V": -6.2, "PBE0-D3(BJ)": -7.5, "r²SCAN-D4": -10.8, "ωB97M(2)": -6.8, "CCSD(T)": -6.3}}, "spread_across_methods_in_powers_of_ten": {"100 °C": 8.8, "200 °C": 6.8, "300 °C": 5.5, "400 °C": 4.6}, "°C_at_which_the_ceiling_on_the_forward_rate_reaches_0.01_per_s": {"ωB97M-V": 610, "PBE0-D3(BJ)": 665, "r²SCAN-D4": "over 800", "ωB97M(2)": 635, "CCSD(T)": 610}, "°C_at_which_PtF4 → PtF3 + F_alone_would_split_1%_of_10_Pa_of_its_reactant_at_equilibrium": {"ωB97M-V": 615, "PBE0-D3(BJ)": 675, "r²SCAN-D4": "over 800", "ωB97M(2)": 645, "CCSD(T)": 615}}, "species": [{"species": "PtF4", "spin_in_ωB97M-V": "triplet", "spins_relaxed_in_DFT": ["singlet", "triplet", "quintet"], "other_low_spins'_electronic_energies_over_it_kJ_per_mol": {"broken-symmetry singlet": {"ωB97M-V": 26.3, "PBE0-D3(BJ)": 23.6, "r²SCAN-D4": 18.8, "ωB97M(2)": 22.5}}, "in_PBE0-D3(BJ)": {"ligands": [{"ligand": "F", "count": 2, "distances_Å": {"Pt–F": [1.865]}, "summed_bond_order": 0.6, "intrinsic_charge_e": -0.51}, {"ligand": "F", "count": 2, "distances_Å": {"Pt–F": [1.811]}, "summed_bond_order": 0.76, "intrinsic_charge_e": -0.4}], "centre's_charge_e": {"intrinsic": 1.81, "Bader": 1.94}, "dipole_moment_D": 0.0, "highest_filled_level_eV": -9.9, "orbital_gap_eV": 2.74, "zero_point_energy_kJ_per_mol": 22.8, "entropy_at_298_K_J_per_mol_K": 329, "atoms_Å": "Pt 0.000 0.000 0.000; F -1.271 -0.084 -1.363; F -0.574 -1.596 0.634; F 0.575 1.596 -0.635; F 1.271 0.084 1.363"}}, {"species": "PtF3", "spin_in_ωB97M-V": "doublet", "spins_relaxed_in_DFT": ["doublet", "quartet"], "in_PBE0-D3(BJ)": {"ligands": [{"ligand": "F", "count": 2, "distances_Å": {"Pt–F": [1.85]}, "summed_bond_order": 0.67, "intrinsic_charge_e": -0.5}, {"ligand": "F", "count": 1, "distances_Å": {"Pt–F": [1.867]}, "summed_bond_order": 0.77, "intrinsic_charge_e": -0.45}], "centre's_charge_e": {"intrinsic": 1.45, "Bader": 1.52}, "atoms_Å": "Pt 0.000 0.000 0.000; F -0.187 -1.228 1.371; F -1.458 -0.710 -0.924; F 0.296 1.279 -1.303"}}, {"species": "F", "spin_in_ωB97M-V": "doublet"}], "relaxed_again_in_plane_waves": {"method": "From the same search, relaxed in rev-vdW-DF2 with the spin held, and with vibrations by finite differences. Its entropy is harmonic, at 1 bar, with softer modes raised to 50 cm⁻¹.", "species": [{"species": "PtF4", "in_rev-vdW-DF2": {"spin": "triplet", "entropy_at_298_K_J_per_mol_K": 331, "wavenumbers_cm⁻¹_(imaginary_as_negative)": "166 218 229 252 262 502 648 666 677"}, "other_low_spins'_electronic_energies_over_it_kJ_per_mol": {"singlet": {"rev-vdW-DF2": 15.9, "r²SCAN+rVV10": 22.1, "optB88-vdW": 15.6, "RPBE": 16.4}}}]}, "notes_on_the_results": {"doubts": ["The DFT code warned of PtF4 in CCSD(T) (reference not lowest), so that method's value is less sure.", "PtF4 has a degenerate ground state, whose spin–orbit lowering (about 20 kJ/mol to first order) is treated only roughly, and may be off by half or more. Every method shares that error."]}, "run_times": ["search over shapes, conformers and spins, with the learned potential OrbMol-v2, 2 runs (4 to 5 atoms): 24 to 46 s each on 4 vCPUs (AMD EPYC).", "rev-vdW-DF2 relaxations and vibrations in plane waves, in the DFT code (5 atoms): 2,463 s on 8 vCPUs (AMD EPYC).", "single points in four functionals in plane waves, in the DFT code, 5 runs (1 to 5 atoms): 52 to 277 s each on 8 vCPUs (AMD EPYC).", "PBE0-D3(BJ) relaxations and vibrations, in the DFT code, 3 runs (1 to 5 atoms): 5 to 4,772 s each on 4 vCPUs (AMD EPYC).", "single points in four functionals, with PBE0's charges and bond orders, in the DFT code, 4 runs (1 to 5 atoms): 7 to 291 s each on 4 vCPUs (AMD EPYC).", "survey of the ways to fall apart, with the learned potential OrbMol-v2 (5 atoms): 24 s on 4 vCPUs (AMD EPYC).", "PBE0 single points without and with spin–orbit coupling, in the DFT code, 3 runs (2 to 5 atoms): 4 to 52 s each on 4 vCPUs (AMD EPYC).", "CCSD(T) in a triple-zeta basis, and MP2 in a quadruple-zeta one, in the DFT code, 3 runs (4 to 5 atoms): 207 to 755 s each on 8 vCPUs (AMD EPYC).", "CCSD(T) in a triple-zeta basis, and MP2 in a quadruple-zeta one, in the DFT code (1 atoms): 4 s on 4 vCPUs (AMD EPYC)."]}